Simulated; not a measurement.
{"series": "Ions by the loss of Cl from GeCl₃₋ₙ(NH2)ₙ, in the gas", "what_changes": "the number of Cl ligands that NH2 replaces, n", "about": "These values are gathered from the members' own records, and the series may have further members that aren't given here. A pair of members is compared in the methods that have both. The methods disagree on it if two put it in opposite orders, each by more than any stated margin, and it's otherwise too close to tell if one is within that margin. Signs are counted likewise. A percentage is null where the mean size is within the margin. Agreement between methods doesn't show that they're right.", "quantities": [{"quantity": "the threshold at 0 K of dissociative attachment, with the electron on what is lost, in eV", "methods_and_checks": ["A threshold is the least energy that an electron has to bring for the parts at rest, with no barrier or resonance calculated, and a negative one means that the step gives out energy. Single points in PySCF, in a triple-zeta basis with diffuse functions (quadruple zeta for CCSD(T)), on ωB97X-D3(BJ) structures, with a shared spin–orbit shift and, unless the value is vertical, zero-point energy. A member may never have been made. Each ion has the lowest form that any start reached. Other isomers weren't searched for, and may lie lower. Thresholds of attachment aren't checked against measurements."], "members": [{"member": "e⁻ + GeCl3 → GeCl2 + Cl⁻", "ωB97M-V": -1.7, "PBE0-D3(BJ)": -1.49, "r²SCAN-D4": -1.45, "B2GP-PLYP-D3(BJ)": -1.6, "CCSD(T)": -1.64}, {"member": "e⁻ + GeCl2(NH2) → GeCl(NH2) + Cl⁻", "ωB97M-V": -1.7, "PBE0-D3(BJ)": -1.47, "r²SCAN-D4": -1.43, "B2GP-PLYP-D3(BJ)": -1.61, "CCSD(T)": -1.66}, {"member": "e⁻ + GeCl(NH2)2 → Ge(NH2)2 + Cl⁻", "ωB97M-V": -1.61, "PBE0-D3(BJ)": -1.38, "r²SCAN-D4": -1.35, "B2GP-PLYP-D3(BJ)": -1.52, "CCSD(T)": -1.56}], "agreement": {"margin": 0.05, "all methods": {"on_each_member's_sign": {"agree": 3, "disagree": 0}, "on_each_pair's_order": {"agree": 2, "disagree": 0, "too_close_to_tell": 1}}, "PBE0-D3(BJ) against ωB97M-V": {"on_each_member's_sign": {"agree": 3, "disagree": 0}, "on_each_pair's_order": {"agree": 2, "disagree": 0, "too_close_to_tell": 1}, "mean_difference": 0.223, "mean_absolute_difference_as_percent_of_the_mean_size": 13.4, "mean_absolute_difference_in_changes_between_members_as_percent_of_their_mean_size": 22.2}, "r²SCAN-D4 against ωB97M-V": {"on_each_member's_sign": {"agree": 3, "disagree": 0}, "on_each_pair's_order": {"agree": 2, "disagree": 0, "too_close_to_tell": 1}, "mean_difference": 0.26, "mean_absolute_difference_as_percent_of_the_mean_size": 15.6, "mean_absolute_difference_in_changes_between_members_as_percent_of_their_mean_size": 22.2}, "B2GP-PLYP-D3(BJ) against ωB97M-V": {"on_each_member's_sign": {"agree": 3, "disagree": 0}, "on_each_pair's_order": {"agree": 2, "disagree": 0, "too_close_to_tell": 1}, "mean_difference": 0.0933, "mean_absolute_difference_as_percent_of_the_mean_size": 5.6, "mean_absolute_difference_in_changes_between_members_as_percent_of_their_mean_size": 11.1}, "CCSD(T) against ωB97M-V": {"on_each_member's_sign": {"agree": 3, "disagree": 0}, "on_each_pair's_order": {"agree": 2, "disagree": 0, "too_close_to_tell": 1}, "mean_difference": 0.05, "mean_absolute_difference_as_percent_of_the_mean_size": 3.0, "mean_absolute_difference_in_changes_between_members_as_percent_of_their_mean_size": 22.2}}}, {"quantity": "the threshold at 0 K of dissociative ionisation, in eV", "methods_and_checks": ["A threshold is the least energy that an electron has to bring for the parts at rest, with no barrier or resonance calculated, and a negative one means that the step gives out energy. Single points in PySCF, in a triple-zeta basis with diffuse functions (quadruple zeta for CCSD(T)), on ωB97X-D3(BJ) structures, with a shared spin–orbit shift and, unless the value is vertical, zero-point energy. A member may never have been made. Each ion has the lowest form that any start reached. Other isomers weren't searched for, and may lie lower. The check that follows covers only the members that are marked as within it. On 16 measured thresholds of dissociative ionisation (of halomethanes, three hydrides and three carbonyls), ωB97M-V is off by a mean of 0.25 eV (2.1%), which passes the limit of 3% that was set beforehand, as do its trends."], "members": [{"member": "e⁻ + GeCl3 → GeCl2⁺ + Cl + 2 e⁻", "ωB97M-V": 12.02, "PBE0-D3(BJ)": 12.06, "r²SCAN-D4": 12.12, "B2GP-PLYP-D3(BJ)": 11.99, "CCSD(T)": 12.04}, {"member": "e⁻ + GeCl2(NH2) → GeCl(NH2)⁺ + Cl + 2 e⁻", "ωB97M-V": 11.4, "PBE0-D3(BJ)": 11.45, "r²SCAN-D4": 11.53, "B2GP-PLYP-D3(BJ)": 11.37, "CCSD(T)": 11.41}, {"member": "e⁻ + GeCl(NH2)2 → Ge(NH2)2⁺ + Cl + 2 e⁻", "ωB97M-V": 10.66, "PBE0-D3(BJ)": 10.68, "r²SCAN-D4": 10.71, "B2GP-PLYP-D3(BJ)": 10.63, "CCSD(T)": 10.69}], "agreement": {"margin": 0.05, "all methods": {"on_each_member's_sign": {"agree": 3, "disagree": 0}, "on_each_pair's_order": {"agree": 3, "disagree": 0}}, "PBE0-D3(BJ) against ωB97M-V": {"on_each_member's_sign": {"agree": 3, "disagree": 0}, "on_each_pair's_order": {"agree": 3, "disagree": 0}, "mean_difference": 0.0367, "mean_absolute_difference_as_percent_of_the_mean_size": 0.3, "mean_absolute_difference_in_changes_between_members_as_percent_of_their_mean_size": 2.2}, "r²SCAN-D4 against ωB97M-V": {"on_each_member's_sign": {"agree": 3, "disagree": 0}, "on_each_pair's_order": {"agree": 3, "disagree": 0}, "mean_difference": 0.0933, "mean_absolute_difference_as_percent_of_the_mean_size": 0.8, "mean_absolute_difference_in_changes_between_members_as_percent_of_their_mean_size": 5.9}, "B2GP-PLYP-D3(BJ) against ωB97M-V": {"on_each_member's_sign": {"agree": 3, "disagree": 0}, "on_each_pair's_order": {"agree": 3, "disagree": 0}, "mean_difference": -0.03, "mean_absolute_difference_as_percent_of_the_mean_size": 0.3, "mean_absolute_difference_in_changes_between_members_as_percent_of_their_mean_size": 0.0}, "CCSD(T) against ωB97M-V": {"on_each_member's_sign": {"agree": 3, "disagree": 0}, "on_each_pair's_order": {"agree": 3, "disagree": 0}, "mean_difference": 0.02, "mean_absolute_difference_as_percent_of_the_mean_size": 0.2, "mean_absolute_difference_in_changes_between_members_as_percent_of_their_mean_size": 1.5}}}, {"quantity": "the threshold at 0 K of dissociative attachment, with the electron on what remains, in eV", "methods_and_checks": ["A threshold is the least energy that an electron has to bring for the parts at rest, with no barrier or resonance calculated, and a negative one means that the step gives out energy. Single points in PySCF, in a triple-zeta basis with diffuse functions (quadruple zeta for CCSD(T)), on ωB97X-D3(BJ) structures, with a shared spin–orbit shift and, unless the value is vertical, zero-point energy. A member may never have been made. Each ion has the lowest form that any start reached. Other isomers weren't searched for, and may lie lower. Thresholds of attachment aren't checked against measurements."], "members": [{"member": "e⁻ + GeCl3 → GeCl2⁻ + Cl", "ωB97M-V": 0.47, "PBE0-D3(BJ)": 0.55, "r²SCAN-D4": 0.6, "B2GP-PLYP-D3(BJ)": 0.49, "CCSD(T)": 0.45}, {"member": "e⁻ + GeCl2(NH2) → GeCl(NH2)⁻ + Cl", "ωB97M-V": 1.38, "PBE0-D3(BJ)": 1.48, "r²SCAN-D4": 1.54, "B2GP-PLYP-D3(BJ)": 1.41, "CCSD(T)": 1.35}], "agreement": {"margin": 0.05, "all methods": {"on_each_member's_sign": {"agree": 2, "disagree": 0}, "on_each_pair's_order": {"agree": 1, "disagree": 0}}, "PBE0-D3(BJ) against ωB97M-V": {"on_each_member's_sign": {"agree": 2, "disagree": 0}, "on_each_pair's_order": {"agree": 1, "disagree": 0}, "mean_difference": 0.09, "mean_absolute_difference_as_percent_of_the_mean_size": 9.7, "mean_absolute_difference_in_changes_between_members_as_percent_of_their_mean_size": 2.2}, "r²SCAN-D4 against ωB97M-V": {"on_each_member's_sign": {"agree": 2, "disagree": 0}, "on_each_pair's_order": {"agree": 1, "disagree": 0}, "mean_difference": 0.145, "mean_absolute_difference_as_percent_of_the_mean_size": 15.7, "mean_absolute_difference_in_changes_between_members_as_percent_of_their_mean_size": 3.3}, "B2GP-PLYP-D3(BJ) against ωB97M-V": {"on_each_member's_sign": {"agree": 2, "disagree": 0}, "on_each_pair's_order": {"agree": 1, "disagree": 0}, "mean_difference": 0.025, "mean_absolute_difference_as_percent_of_the_mean_size": 2.7, "mean_absolute_difference_in_changes_between_members_as_percent_of_their_mean_size": 1.1}, "CCSD(T) against ωB97M-V": {"on_each_member's_sign": {"agree": 2, "disagree": 0}, "on_each_pair's_order": {"agree": 1, "disagree": 0}, "mean_difference": -0.025, "mean_absolute_difference_as_percent_of_the_mean_size": 2.7, "mean_absolute_difference_in_changes_between_members_as_percent_of_their_mean_size": 1.1}}}]}